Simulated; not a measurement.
{"formula": "PdAu2F8", "space_group": "C2/m", "property": "magnetic ground state among collinear orders", "method": {"name": "r²SCAN+rVV10", "program": "dft", "known_error": "On insulators without a U in our tests, it told rightly whether a magnet has a net moment or is an antiferromagnet in 124 of 135, missed measured ordered moments by 0.4 μB on average, and gave an order to 9 of 22 that really have none. Its competing phases and elements may have used any of our builds. Put on one zero, their energies agreed within 0.13 meV per atom in nine of ten, but about one magnetic run in fifty ended in another state."}, "notes": ["The moments are spins alone, and a site's is that within a sphere whose radius is about 0.4 of its atom's shortest bond.", "The values with spin–orbit coupling rest on a further run, with no atom moved and the spins started along c. All the others leave it out.", "Without a U, the gap in r²SCAN+rVV10 of a compound with moments on an open d shell can be several times too narrow.", "With spin–orbit coupling a gap in r²SCAN+rVV10 is usually too narrow, so it needn't be nearer the real one than the gap without."], "caution": "Some of these results are doubtful; see the notes after them.", "structure": {"cell": {"a": 8.854, "b": 7.364, "c": 4.887, "beta": 102.06}, "sites": [["Pd", "2a", 0, 0, 0], ["Au", "4i", 0.3162, 0, 0.5328], ["F", "4i", 0.1862, 0, 0.8287], ["F", "4i", 0.4495, 0, 0.2399], ["F", "8j", 0.1115, 0.171, 0.2682]], "relaxed_in": "r²SCAN+rVV10", "starting_structure": "a calculated one from the Alexandria database"}, "values": {"magnetic_order": "antiferromagnetic", "kind_of_order_is_decided_in_this_method": true, "net_moment_μB_per_formula_unit": 0.0, "site_moments_μB": {"Au": [0.34, -0.34]}, "with_spin_orbit": {"sizes_of_spin_moments_μB": {"Au": 0.3}}, "without_it_on_the_same_k_points": {"sizes_of_spin_moments_μB": {"Au": 0.35}}, "list_of_orders": [{"order": "the ground state's order (spins opposed in all of the Au–Au pairs at 3.32 Å)", "energy_meV_per_magnetic_atom": -10.0}, {"order": "spins opposed in all of the Pd–Pd pairs at 4.91 Å and half at 5.76 Å (0.3 μB on Pd and 0.1 μB on Au)", "energy_meV_per_magnetic_atom": -0.9}, {"order": "spins opposed in none of the Pd–Pd pairs at 4.91 Å and all at 5.76 Å (0.3 μB on Pd and 0.1 μB on Au)", "energy_meV_per_magnetic_atom": -0.8}, {"order": "parallel spins on Pd (0.2 μB on Pd and 0.1 μB on Au)", "energy_meV_per_magnetic_atom": 0}]}, "ground_state": {"method": "r²SCAN+rVV10", "program": "dft", "energy_above_hull_meV_per_atom": 112}, "notes_on_the_results": {"notes": ["By their coarse meshes of k-points, the list's energies can be several meV off.", "Another structure of this formula, a measured one (COD 1510405) in space group P2_1/c, lies 84 meV per atom below the crystal.", "Spins are opposed in all of the Au–Au pairs at 3.34 Å and in all at 3.86 Å. The spins form alternating (110) layers, 2.1 to 3.5 Å apart.", "This is the lowest state found from 15 collinear starts. The list's distances and energies, per Au, are from rougher runs with fewer k-points, on the structure relaxed from parallel spins. With the two compared states relaxed and with the full k-points, this state lies 21 meV per Au below the state whose large Pd spins are parallel. The list leaves out the state without moments, which lies at +2.6. In the list, the states at −0.9, −0.8 and 0 are metals.", "This order ends lower than in the list, after a relaxation that shifts atoms by up to 0.11 Å."]}}